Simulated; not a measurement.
{"fragment": "Si3H8", "formula": "Si3H8", "covered_by": "Br*, 12 in the cell, or 8.8 a nm²", "face": "C54-TiSi₂(111)", "about": "Part of a network of reactions for the thermal atomic layer deposition of TiSi2 on itself. The slab was cut from the crystal at rev-vdW-DF2's lattice (a = 4.805, b = 8.267, c = 8.541 Å), and is 6.9 Å thick, with its lowest 42% of atoms held and Si outermost. In rev-vdW-DF2 it had the lowest surface energy of 26 endings of 9 low-index faces that aren't polar, each in its smallest cell, at chemical potentials midway between those of the film's equilibria with its two neighbouring solids. In rev-vdW-DF2's tests of this slab with Cl, CO and an adatom, a finer k-mesh than the energies' moved an energy of adsorption by up to 0.01 eV (1.1%), a wider cell (where the site was the same) by 0.006 eV (0.5%), and more held layers by 0.04 eV (3.5%), where the percentages are of those energies' mean size. The film is taken to be this form of the crystal, though it may grow in another, or be amorphous.", "method": "Plane-wave PAW DFT in our DFT code. rev-vdW-DF2 made the structures and vibrations, from starts that learned potentials proposed, and r²SCAN+rVV10, optB88-vdW and RPBE are single points on those structures. optB88-vdW is close kin to rev-vdW-DF2, so their agreement shows little. RPBE has no dispersion, so it binds large fragments too weakly, to the slab and to each other. A star marks what is adsorbed. Energies are electronic, with no zero-point energy unless they say so. PET-MAD ran with D3 dispersion. The slab is Ti24Si48, with its lowest 30 atoms held, in a cell of 1.36 nm² by 27.5 Å, with a dipole correction. Its k-mesh is 2×2 shifted for structures and 3×3 for energies, which are extrapolated from a Gaussian smearing of 0.2 eV. Each energy had a search for lower electronic states. rev-vdW-DF2's also tested for a magnet, and the other methods have spin only where it found one. In a bond or a structure the slab's atoms are marked (s) and the layer's (l), and z is from the slab's highest atom under the layer alone. Atoms count as bonded within 1.22 times the sum of their covalent radii plus 0.1 Å, and hollows of different stacking aren't told apart. Wavenumbers are with the slab held still, so by the reduced mass the stretch of a bond to one of its atoms is too low, by up to about half where that atom is much the lighter. The layer is held still too, so the stretch of a heavy atom's bond to one of its light atoms can be several times too low. The layer's copies are spectators, and whatever the equation names is added to them. Every structure has that same count, which stay whole on the slab but are arranged anew, and its energy is taken against the layer alone, as its own search arranged it, which needn't be the lowest way. What is added can squeeze the spectators into the rest of a small cell, which can cost more than on a wide face at this coverage. Only a metal atom that is added, bare or in a complex, may bond to spectators, and not if one of its ligands is their like. Any other bond to one counts as another species, and so as another step. Whether such a layer would form, or last at a process's temperature, isn't tested here.", "the_layer_alone_in_rev-vdW-DF2": {"copies_by_their_bonds": {"Br to 1 Si and 1 Ti": 5, "Br to 1 Si": 4, "Br to 1 Si and 2 Ti": 2, "Br to 2 Si and 1 Ti": 1}, "it_rebuilds_the_face": "It moves atoms of the slab by up to about 1.8 Å."}, "known_errors": ["Against 9 binding energies of H, O and small molecules on Ru, Rh and Ir, derived from measurements, the mean absolute error was 0.33 eV (29% of the mean size) in rev-vdW-DF2, 0.49 (43%) in r²SCAN+rVV10, 0.33 (29%) in optB88-vdW and 0.29 (25%) in RPBE. In rev-vdW-DF2, all of them were too strong. RPBE's error is mostly that of NH₃ and two alkanes, which it binds too weakly or not at all. In rev-vdW-DF2, 7 differences between them of over 0.2 eV (0.61 on average) were 25% off, and 100% had the right sign. So rev-vdW-DF2 missed our pass mark (0.2 eV and 25%, with differences under 50% off and 85% right in sign). Trends between faces are barely tested. No measured case had a halogen, a precursor or a large ligand, or was on Mo or a compound.", "That check is of clean faces. Among spectators only two values were checked, water's binding among O on Ru and CO's barrier to burning among O on Rh (with 0.44 of a layer, against the measured 0.5), and the mean absolute error was 0.18 eV (20% of the mean size) in rev-vdW-DF2, 0.33 (37%) in r²SCAN+rVV10, 0.18 (21%) in optB88-vdW and 0.27 (30%) in RPBE. These are too few for a pass.", "A lower arrangement may exist. A fragment that is no step's reactant has seldom had such a start.", "Of 161 random states and tops on covered faces, a search twice as long from another seed found one lower by over 0.1 eV for 29 (18%), by 1.12 eV at most, and only a higher one for 25. It found one for 1 of the 2 that had none.", "In 14 random cases with no spin in the narrower cells, VASP's r²SCAN+rVV10 gave the saddles' heights over their two ends within 0.008 eV of this program's on average (1.0% of their mean size), and 0.04 eV at worst."], "search": "The learned potential PET-MAD relaxed 56 starts, and then 48 changes to the lowest. The starts brought the free molecule down onto the layer or into a hole in it, or took its poses from the clean face, so a lower form may lie behind a barrier. Some were set aside, as it broke up (6 starts); a spectator rose out of contact with the slab (5 starts); one of the slab's atoms left its site (4 starts); two spectators came within bonding distance (2 starts). Another learned potential relaxed the lowest again. DFT relaxed 3 of the proposed structures.", "reaction": "Si3H8(g) → Si3H8*", "its_energy_eV": {"covered": {"rev-vdW-DF2": -0.32, "r²SCAN+rVV10": -0.33, "optB88-vdW": -0.44, "RPBE": 0.18, "range": "0.62 eV, 195% of their mean size (0.12 eV without RPBE)", "signs": "differ, but only by RPBE's"}, "clean": {"rev-vdW-DF2": -0.8, "r²SCAN+rVV10": -0.82, "optB88-vdW": -0.7, "RPBE": 0.42}}, "rise_from_the_clean_face_eV": {"rev-vdW-DF2": 0.48, "r²SCAN+rVV10": 0.5, "optB88-vdW": 0.26, "RPBE": -0.24, "range": "0.74 eV, 200% of their mean size (0.24 eV without RPBE)", "signs": "differ, but only by RPBE's"}, "in_rev-vdW-DF2": {"bonded": "it lies clear of the slab", "bonded_on_the_clean_face": "Si to 1 Si and 1 Ti; H to 1 Si and 1 Ti; H to 1 Ti", "bonds_to_the_slab_Å": "none, and the nearest contact is 4.42 Å", "own_bonds_Å": {"Si1–H2": 1.49, "Si1–H3": 1.49, "Si1–H4": 1.5, "Si1–Si5": 2.35, "Si5–H6": 1.5, "Si5–H7": 1.5, "Si5–Si8": 2.35, "Si8–H9": 1.49, "Si8–H10": 1.49, "Si8–H11": 1.49}, "bader_charge_e": 0.0, "bader_charges_e": {"Si1": 1.95, "Si5": 1.27, "Si8": 1.93}, "work_function_eV": {"the_layer_alone": 5.26, "with_it": 5.27}, "wavenumbers_cm-1": "29 34 40 46 57 69 100 123 144 313 377 406 421 449 548 570 679 681 844 857 896 911 918 921 925 2127 2138 2141 2145 2153 2155 2158 2161", "to_the_nearest_spectators_Å": ["H7–Br(l) 3.11", "H3–Br(l) 3.22", "H3–Br(l) 3.43"], "structure_Å": "Si1 0.00 0.00 4.56; H2 0.11 1.43 4.14; H3 0.55 -0.87 3.48; H4 0.83 -0.20 5.79; Si5 -2.22 -0.61 5.02; H6 -2.87 0.44 5.87; H7 -3.00 -0.71 3.75; Si8 -2.27 -2.66 6.16; H9 -1.37 -3.65 5.48; H10 -1.78 -2.46 7.55; H11 -3.65 -3.23 6.20; Br(l) -4.18 -1.15 0.91; Br(l) 0.40 -0.74 0.26; Br(l) 1.96 -3.47 1.75"}, "notes": ["Si3H8* is bound differently on the clean face (Si to 1 Si and 1 Ti; H to 1 Si and 1 Ti; H to 1 Ti), so the two faces' values are of unlike states."], "doubts": ["Some of these results are doubtful; see the notes after them."], "notes_on_the_results": {"doubts": ["Si3H8*, with the layer, moves an atom of the slab by about 2.11 Å, so it doesn't simply lie on the face as that was cut.", "On PET-MAD 13 of 56 starts of Si3H8* broke up, so it may split where it reaches the slab, as most of those starts put it in a ready hole in the layer. Its state is only the lowest that stayed whole.", "In rev-vdW-DF2 2 of 5 starts of Si3H8* on the clean face didn't stay as they were. The lowest of those became SiH3SiHSiH3* + H*, 0.03 eV above the given state, which may be short-lived.", "On PET-MAD 20 of 112 starts of Si3H8* on the clean face broke up, so it may split as it lands. Its state is only the lowest that stayed whole.", "The layer itself may not last. In rev-vdW-DF2 a structure of it in which one of the slab's atoms left its site lay 0.65 eV lower, and was set aside."]}, "run_times": ["a search for a fragment's layers with the learned potential PET-MAD (96 atoms): 2,700 s on 16 vCPUs (AMD EPYC).", "anneals by molecular dynamics, and relaxations with a learned potential, and not DFT (84 atoms): 110 s on one shared H100.", "relaxations with a learned potential, and not DFT, 2 runs (84 to 95 atoms): 1 to 3 s each on one shared H100.", "rev-vdW-DF2 relaxation of a slab in our DFT code, 8 runs (84 to 95 atoms): 76 to 332 s each on 16 vCPUs (AMD EPYC, Intel Xeon).", "rev-vdW-DF2 single point on a slab in our DFT code, with a search for lower electronic states, 6 runs (84 to 95 atoms): 29 to 683 s each on 16 vCPUs (AMD EPYC, Intel Xeon).", "a search for a fragment's poses with the learned potential PET-MAD (83 atoms): 1,193 s on 16 vCPUs (AMD EPYC).", "a search for a fragment's poses among spectators with the learned potential PET-MAD (95 atoms): 985 s on 16 vCPUs (Intel Xeon).", "r²SCAN+rVV10 single point on a slab in our DFT code, with a search for lower electronic states, 3 runs (84 to 95 atoms): 212 to 465 s each on 16 vCPUs (AMD EPYC, Intel Xeon).", "optB88-vdW single point on a slab in our DFT code, with a search for lower electronic states, 3 runs (84 to 95 atoms): 57 to 186 s each on 16 vCPUs (Intel Xeon).", "RPBE single point on a slab in our DFT code, with a search for lower electronic states, 3 runs (84 to 95 atoms): 33 to 49 s each on 16 vCPUs (AMD EPYC).", "rev-vdW-DF2 force constants of an adsorbate by finite differences in our DFT code, 2 runs (95 atoms): 338 to 827 s each on 16 vCPUs (AMD EPYC)."]}